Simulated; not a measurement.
{"material": "amorphous Zr₂Al₂O₇", "defect": "C in place of Al", "method": "These results are calculated by density functional theory, in the hybrid HSE06 unless a key names another functional. The film is modelled by 6 periodic cells, with no surface, which were chosen from 8 for a low energy and a wide gap. First the learned potential PET-MAD-S 1.6 quenched them from the melt at about 60 K/ps, with springs to keep hot anions from pairing. r²SCAN then aged each by keeping whichever of over 100 local disturbances lowered it, and r²SCAN+rVV10 relaxed it to zero stress. Plain r²SCAN then relaxed its atoms once more. Each site is a random Al atom of a cell. The film only relaxes about the defect, and isn't melted or annealed with it, so an impurity that was there during growth may be bonded otherwise. Our plane-wave PAW DFT code relaxed each charge at fixed volume and spin, first in r²SCAN (500 eV) from distorted starts and from the neighbouring charges' structures, and then in HSE06 (450 eV) from the best of those, at Γ. Spin–orbit coupling and zero-point motion are left out. Charged cells have Kumagai and Oba's correction, and vertical levels that of Gake et al., both in our own code, with the film's dielectric constants from perturbation theory in r²SCAN, at Γ in one to three of its cells.", "known_error": "In our tests, mostly on vacancies, H and main-group guests in oxides and nitrides, a site's thermodynamic level in HSE06 moved by 0.05 eV in VASP at the same structures (root mean square), by 0.2 in a cell four times as large, and by 0.2 with 60% more starts, which moved a mean of six sites by 0.1. Most hardly moved, and a few by 1 eV or more. Those starts moved HSE06's vertical levels by 0.4 eV, and formation energies in both HSE06 and r²SCAN by 0.2, apart from two sites in Si₃N₄. Where we compared them, HSE06's gaps of such cells lay from about 1.5 eV under measured ones (SiO₂ and AlN) to about 1 over (Nb₂O₅), so whether a level near an edge is in a real film's gap isn't settled.", "check_against_measurements": "In HSE06, eleven vertical levels in amorphous oxides were 0.9 eV from measured absorption, photoemission and detrapping energies (root mean square), which misses our bar of 0.6, though an absorption also has the attraction that these leave out. The error in a change was 1.2 eV, against 2.1 for predicting none. HSE06's thermodynamic levels in two silicate glasses failed against redox potentials in melts: under 80% of pairs were in order, and changes were worse than predicting none. A melt compensates each charge and these cells don't, and the errors follow the defect's charge, by about 1 eV for each unit.", "definitions": "A level is the Fermi level at which two relaxed charges are equal in energy, whatever barrier lies between them. A vertical level keeps the atoms of its first charge, and has no attraction between electron and hole. Each method's edges are its own highest filled and lowest empty levels of the same cell with nothing added. They can be tail states, and they and the film's own traps can lie on the miscoordinated atoms that a fast quench leaves. U is the level at which a charge gains an electron less that at which it loses one. It is given only at sites where every carrier is on or beside the defect, and the spin on the C changes in both steps with no bond between anions made or broken, so its mean needn't be the difference of the mean levels. A carrier counts as spread if under about half of it lies in a sphere of 15 atoms' volume. So small a cell can't hold a shallow, hydrogen-like state. A state with no unpaired electron is spin-restricted. Each method has its own state of each charge, which is the lowest that it found, except that one with a spread carrier has to be 0.7 eV lower to count, and one with a carrier trapped elsewhere 0.5 eV. Charges that weren't tried can be lower, as the film itself can trap further carriers. A bond is any contact within 0.45 Å of the covalent radii's sum that no third atom bridges at over 80°. Formation energies have the Fermi level at the method's own valence edge, and exchange atoms with graphite and fcc Al. They leave out what the glass itself gained, where undoing the defect shows a gain. If the C held all the change, its formal valence would be the charge plus 3.", "charges_tried": ["+1", "0", "−1"], "sites": 6, "levels": [{"charges": "+1/0", "above_valence_edge_in_hse06_ev": {"mean": 4.54, "standard_deviation": 0.56, "sites": 6}, "below_conduction_edge_in_hse06_ev": {"mean": 0.74, "standard_deviation": 0.39, "sites": 6}, "above_valence_edge_by_site_in_hse06_ev": [5.15, 4.6, 4.02, 4.92, 3.69, 4.83], "above_valence_edge_in_r2scan_ev": {"mean": 3.58, "standard_deviation": 0.53, "sites": 6}}, {"charges": "0/−1", "above_valence_edge_in_hse06_ev": {"mean": 3.13, "standard_deviation": 0.41, "sites": 6}, "below_conduction_edge_in_hse06_ev": {"mean": 2.14, "standard_deviation": 0.26, "sites": 6}, "above_valence_edge_by_site_in_hse06_ev": [3.36, 3.62, 2.68, 2.67, 2.97, 3.47], "above_valence_edge_in_r2scan_ev": {"mean": 2.34, "standard_deviation": 0.43, "sites": 6}}, {"charges": "+1/−1", "above_valence_edge_in_hse06_ev": {"mean": 3.83, "standard_deviation": 0.41, "sites": 6}, "below_conduction_edge_in_hse06_ev": {"mean": 1.44, "standard_deviation": 0.19, "sites": 6}, "above_valence_edge_by_site_in_hse06_ev": [4.26, 4.11, 3.35, 3.8, 3.33, 4.15], "above_valence_edge_in_r2scan_ev": {"mean": 2.96, "standard_deviation": 0.4, "sites": 6}}], "vertical_levels": [{"from_charge": "0", "to_charge": "+1", "above_valence_edge_in_hse06_ev": {"mean": 1.89, "standard_deviation": 0.7, "sites": 6}, "below_conduction_edge_in_hse06_ev": {"mean": 3.39, "standard_deviation": 0.53, "sites": 6}, "above_valence_edge_by_site_in_hse06_ev": [2.98, 2.18, 1.68, 0.96, 1.43, 2.09]}, {"from_charge": "0", "to_charge": "−1", "above_valence_edge_in_hse06_ev": {"mean": 5.35, "sites": 1}, "below_conduction_edge_in_hse06_ev": {"mean": -0.18, "sites": 1}, "above_valence_edge_by_site_in_hse06_ev": [null, null, null, 5.35, null, null], "notes_on_hse06": ["At 5 of the 6 sites there is no value, as a carrier lay away from the defect, the orbital nearest the gap wasn't the defect's, the changed state wasn't found on it, or a calculation failed. The mean leaves such sites out.", "At 1 of the 6 sites it lies within the conduction band."]}, {"from_charge": "−1", "to_charge": "0", "above_valence_edge_in_hse06_ev": {"mean": 0.64, "standard_deviation": 0.13, "sites": 3}, "below_conduction_edge_in_hse06_ev": {"mean": 4.71, "standard_deviation": 0.21, "sites": 3}, "above_valence_edge_by_site_in_hse06_ev": [null, 0.5, null, 0.65, null, 0.76], "notes_on_hse06": ["At 3 of the 6 sites there is no value, as a carrier lay away from the defect, the orbital nearest the gap wasn't the defect's, the changed state wasn't found on it, or a calculation failed. The mean leaves such sites out."]}], "u_by_charge_in_hse06_ev": {"0": {"mean": -1.41, "standard_deviation": 0.55, "sites": 6}}, "states_in_hse06": [{"charge": "+1", "sites_where_it_is_the_lowest_of_the_charges_tried_somewhere_in_the_gap": 6, "sites_by_unpaired_electrons": {"0": 6}, "bonds_of_the_added_C": {"O": {"mean_number": 3.0, "mean_length_angstrom": 1.28}}, "formation_energy_in_r2scan_ev": {"mean": 3.96, "standard_deviation": 0.75, "sites": 6}}, {"charge": "0", "sites_by_where_its_carriers_lie": {"on or beside the defect": 6}, "sites_where_it_is_the_lowest_of_the_charges_tried_somewhere_in_the_gap": 0, "sites_by_unpaired_electrons": {"1": 6}, "sites_by_element_with_most_spin": {"C": 6}, "spin_on_the_added_C_where_the_state_has_unpaired_electrons": {"mean": 0.63, "standard_deviation": 0.04, "sites": 6}, "bonds_of_the_added_C": {"O": {"mean_number": 2.8, "mean_length_angstrom": 1.35}}, "formation_energy_in_r2scan_ev": {"mean": 7.54, "standard_deviation": 0.26, "sites": 6}}, {"charge": "−1", "sites_by_where_its_carriers_lie": {"on or beside the defect": 6}, "sites_where_it_is_the_lowest_of_the_charges_tried_somewhere_in_the_gap": 6, "sites_by_unpaired_electrons": {"0": 6}, "bonds_of_the_added_C": {"O": {"mean_number": 2.0, "mean_length_angstrom": 1.28}, "Al": {"mean_number": 0.5, "mean_length_angstrom": 2.05}, "Zr": {"mean_number": 0.5, "mean_length_angstrom": 2.44}}, "formation_energy_in_r2scan_ev": {"mean": 9.88, "standard_deviation": 0.43, "sites": 6}}], "film": {"cells": 6, "atoms_in_a_cell": {"Al": 20, "O": 70, "Zr": 20}, "atoms_of_all_its_cells_by_number_of_bonds_in_r2scan": {"Al": {"4": 47, "5": 56, "6": 17}, "O": {"2": 7, "3": 295, "4": 111, "5": 7}, "Zr": {"5": 6, "6": 38, "7": 58, "8": 18}}, "density_in_r2scan_rvv10_g_per_cm3": 4.6, "static_dielectric_constant_in_r2scan": 15.85, "electronic_dielectric_constant_in_r2scan": 3.96, "gap_in_hse06_ev": 5.27, "gap_in_r2scan_ev": 4.08, "cells_found_to_trap_one_hole_stably_with_nothing_added_in_hse06": "6 of 6", "level_of_that_hole_above_valence_edge_in_hse06_ev": {"mean": 0.92, "standard_deviation": 0.11, "sites": 6}, "cells_found_to_trap_one_electron_stably_with_nothing_added_in_hse06": "6 of 6", "level_of_that_electron_above_valence_edge_in_hse06_ev": {"mean": 4.69, "standard_deviation": 0.18, "sites": 6}}, "run_times": ["a batch of r²SCAN relaxations in our DFT code, 93 runs (110 atoms): 10 to 456 s each on 16 vCPUs (AMD EPYC, Intel Xeon).", "a batch of HSE06 relaxations in our DFT code, 35 runs (110 atoms): 39 to 398 s each on 16 vCPUs (AMD EPYC).", "a batch of HSE06 single points in our DFT code, 6 runs (110 atoms): 97 to 127 s each on 16 vCPUs (AMD EPYC)."]}